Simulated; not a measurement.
{"series": "P in place of Si at the interfaces of MoSi2 (C11b)", "what_changes": "the other material or the faces that meet", "about": "These values are gathered from the members' own records, and the series may have further members that aren't given here. A pair of members is compared in the methods that have both. The methods disagree on it if two put it in opposite orders, each by more than any stated margin, and it's otherwise too close to tell if one is within that margin. Signs are counted likewise. A percentage is null where the mean size is within the margin. Agreement between methods doesn't show that they're right.", "quantities": [{"quantity": "segregation energy, in eV: the guest's lowest form at the interface less its lowest in the bulk, so negative where it's bound", "methods_and_checks": [{"for": ["coincidence interface of tetragonal MoSi2(110) with two sheets of graphene"], "about": "r²SCAN+rVV10 relaxations, from a learned potential's search, with the other methods as single points on those structures, scaled to their own lattices. They're at 0 K, with one guest in a small periodic cell. A guest is kept to its named sort of site, in the bulk too, though it may prefer another. In our tests on 6 cases at interfaces, twice the area moved the lowest segregation energy by 0.04 eV on average (8% of the mean size, and at most 0.11 eV), and the change in the work of separation by 0.07 eV on average (8% of the mean size, and at most 0.18 eV). Harder searches on other potentials found a form over 0.05 eV lower, in the bulk or at the interface, in none of 20 random cases, and on the faces in 4 of 20. None of those tests had a compound wire or SiO2. The perfect crystal's energy, from which a segregation energy counts, is corrected to a cell of 432 sites, by a method's own change there, or else by that of r²SCAN (or RPBE, for RPBE+D4). In MoSi2 and WSi2 a defect's energy can converge slowly with the cell's size. So a weak binding's sign may differ at a lower coverage. Too few measurements could be compared to pass or fail our segregation energies at interfaces. Against the only one, a loosely measured enthalpy at Al's interface with Al₂O₃, r²SCAN bound the guest too weakly, by 57% of the measured size."}, {"for": ["coincidence interface of tetragonal MoSi2(110) with TiN(001)", "coincidence interface of tetragonal MoSi2(110) with β-Si3N4(0001)", "coincidence interface of tetragonal MoSi2(110) with N-terminated TiN(111)", "coincidence interface of tetragonal MoSi2(110) with Si-terminated 3C-SiC(111)", "coincidence interface of tetragonal MoSi2(110) with Ti(0001)", "coincidence interface of tetragonal MoSi2(110) with Ti-terminated TiN(111)", "coincidence interface of tetragonal MoSi2(110) with Ta-terminated WC-type TaN(0001)", "coincidence interface of tetragonal MoSi2(110) with O-terminated α-quartz SiO2(0001)"], "about": "r²SCAN relaxations, from a learned potential's search, with the other methods as single points on those structures, scaled to their own lattices. They're at 0 K, with one guest in a small periodic cell. A guest is kept to its named sort of site, in the bulk too, though it may prefer another. In our tests on 6 cases at interfaces, twice the area moved the lowest segregation energy by 0.04 eV on average (8% of the mean size, and at most 0.11 eV), and the change in the work of separation by 0.07 eV on average (8% of the mean size, and at most 0.18 eV). Harder searches on other potentials found a form over 0.05 eV lower, in the bulk or at the interface, in none of 20 random cases, and on the faces in 4 of 20. None of those tests had a compound wire or SiO2. The perfect crystal's energy, from which a segregation energy counts, is corrected to a cell of 432 sites, by a method's own change there, or else by that of r²SCAN (or RPBE, for RPBE+D4). In MoSi2 and WSi2 a defect's energy can converge slowly with the cell's size. So a weak binding's sign may differ at a lower coverage. Too few measurements could be compared to pass or fail our segregation energies at interfaces. Against the only one, a loosely measured enthalpy at Al's interface with Al₂O₃, r²SCAN bound the guest too weakly, by 57% of the measured size."}], "members": [{"member": "coincidence interface of tetragonal MoSi2(110) with two sheets of graphene", "r²SCAN+rVV10": -0.37, "rev-vdW-DF2": -0.39, "RPBE+D4": -0.31}, {"member": "coincidence interface of tetragonal MoSi2(110) with TiN(001)", "r²SCAN": -0.66, "PBEsol": -0.56, "RPBE": -0.61}, {"member": "coincidence interface of tetragonal MoSi2(110) with β-Si3N4(0001)", "r²SCAN": -0.77, "PBEsol": -0.68, "RPBE": -0.68}, {"member": "coincidence interface of tetragonal MoSi2(110) with N-terminated TiN(111)", "r²SCAN": -0.57, "PBEsol": -0.49, "RPBE": -0.51}, {"member": "coincidence interface of tetragonal MoSi2(110) with Si-terminated 3C-SiC(111)", "r²SCAN": -0.64, "PBEsol": -0.55, "RPBE": -0.59}, {"member": "coincidence interface of tetragonal MoSi2(110) with Ti(0001)", "note": "Some forms at the interface were set aside, since their host stayed below the clean cell's energy without the guest. So that cell isn't its own lowest form. A form at the interface that relaxed about 0.9 eV lower isn't counted, since in it the host took a lower form of its own, whose gain isn't in that figure.", "r²SCAN": -0.84, "PBEsol": -0.79, "RPBE": -0.77}, {"member": "coincidence interface of tetragonal MoSi2(110) with Ti-terminated TiN(111)", "r²SCAN": -0.6, "PBEsol": -0.56, "RPBE": -0.56}, {"member": "coincidence interface of tetragonal MoSi2(110) with Ta-terminated WC-type TaN(0001)", "r²SCAN": -0.43, "PBEsol": -0.41, "RPBE": -0.41}, {"member": "coincidence interface of tetragonal MoSi2(110) with O-terminated α-quartz SiO2(0001)", "note": "The clean interface already has Mo on a site of the crystal's Si (1.3 Å from the plane). Sites here are named by their atoms in the clean cell. So a guest or vacancy in such an atom's place is really on the other sublattice, and its binding includes that antisite's removal, while the other element in its place restores the crystal's order.", "r²SCAN": -0.63, "PBEsol": -0.54, "RPBE": -0.61}], "agreement": {"margin": 0.05, "all methods": {"on_each_member's_sign": {"agree": 9, "disagree": 0}, "on_each_pair's_order": {"agree": 20, "disagree": 0, "too_close_to_tell": 8}}, "PBEsol against r²SCAN": {"on_each_member's_sign": {"agree": 8, "disagree": 0}, "on_each_pair's_order": {"agree": 20, "disagree": 0, "too_close_to_tell": 8}, "mean_difference": 0.07, "mean_absolute_difference_as_percent_of_the_mean_size": 10.9, "mean_absolute_difference_in_changes_between_members_as_percent_of_their_mean_size": 23.2}, "RPBE against r²SCAN": {"on_each_member's_sign": {"agree": 8, "disagree": 0}, "on_each_pair's_order": {"agree": 21, "disagree": 0, "too_close_to_tell": 7}, "mean_difference": 0.05, "mean_absolute_difference_as_percent_of_the_mean_size": 7.8, "mean_absolute_difference_in_changes_between_members_as_percent_of_their_mean_size": 19.7}}}, {"quantity": "change in the ideal work of separation, in eV for each guest, when the interface is parted into two free faces, with the guest on the face of the wire", "methods_and_checks": [{"for": ["coincidence interface of tetragonal MoSi2(110) with two sheets of graphene"], "about": "r²SCAN+rVV10 relaxations, from a learned potential's search, with the other methods as single points on those structures, scaled to their own lattices. They're at 0 K, with one guest in a small periodic cell. A guest is kept to its named sort of site, in the bulk too, though it may prefer another. In our tests on 6 cases at interfaces, twice the area moved the lowest segregation energy by 0.04 eV on average (8% of the mean size, and at most 0.11 eV), and the change in the work of separation by 0.07 eV on average (8% of the mean size, and at most 0.18 eV). Harder searches on other potentials found a form over 0.05 eV lower, in the bulk or at the interface, in none of 20 random cases, and on the faces in 4 of 20. None of those tests had a compound wire or SiO2. This sort missed its lab check, of the sign of a guest's effect on adhesion. With the guest in the lowest form that counted on either face, r²SCAN (in some cases r²SCAN+rVV10) had the right sign in 12 of 13 cases where it lowers a measured adhesion, and in 6 of 11 where it raises one (3 of 11 before we found values on oxides' faces unsound, and stopped counting them). With the guest kept on the wire's face those were 9 of 13 and 9 of 11. Most of the measurements are loose, and a bare face can be far more reactive than a real one."}, {"for": ["coincidence interface of tetragonal MoSi2(110) with TiN(001)", "coincidence interface of tetragonal MoSi2(110) with β-Si3N4(0001)", "coincidence interface of tetragonal MoSi2(110) with N-terminated TiN(111)", "coincidence interface of tetragonal MoSi2(110) with Si-terminated 3C-SiC(111)", "coincidence interface of tetragonal MoSi2(110) with Ti(0001)", "coincidence interface of tetragonal MoSi2(110) with Ti-terminated TiN(111)", "coincidence interface of tetragonal MoSi2(110) with Ta-terminated WC-type TaN(0001)", "coincidence interface of tetragonal MoSi2(110) with O-terminated α-quartz SiO2(0001)"], "about": "r²SCAN relaxations, from a learned potential's search, with the other methods as single points on those structures, scaled to their own lattices. They're at 0 K, with one guest in a small periodic cell. A guest is kept to its named sort of site, in the bulk too, though it may prefer another. In our tests on 6 cases at interfaces, twice the area moved the lowest segregation energy by 0.04 eV on average (8% of the mean size, and at most 0.11 eV), and the change in the work of separation by 0.07 eV on average (8% of the mean size, and at most 0.18 eV). Harder searches on other potentials found a form over 0.05 eV lower, in the bulk or at the interface, in none of 20 random cases, and on the faces in 4 of 20. None of those tests had a compound wire or SiO2. This sort missed its lab check, of the sign of a guest's effect on adhesion. With the guest in the lowest form that counted on either face, r²SCAN (in some cases r²SCAN+rVV10) had the right sign in 12 of 13 cases where it lowers a measured adhesion, and in 6 of 11 where it raises one (3 of 11 before we found values on oxides' faces unsound, and stopped counting them). With the guest kept on the wire's face those were 9 of 13 and 9 of 11. Most of the measurements are loose, and a bare face can be far more reactive than a real one."}], "members": [{"member": "coincidence interface of tetragonal MoSi2(110) with two sheets of graphene", "r²SCAN+rVV10": 0.0, "rev-vdW-DF2": 0.01, "RPBE+D4": 0.01}, {"member": "coincidence interface of tetragonal MoSi2(110) with TiN(001)", "r²SCAN": 0.27, "PBEsol": 0.2, "RPBE": 0.18}, {"member": "coincidence interface of tetragonal MoSi2(110) with β-Si3N4(0001)", "note": "So its faces are metastable, and the value of a guest that disturbs them is unsure by up to about 0.3 eV. ", "r²SCAN": 0.33, "PBEsol": 0.29, "RPBE": 0.22}, {"member": "coincidence interface of tetragonal MoSi2(110) with N-terminated TiN(111)", "note": "The host's moves on the faces count from a stored cell, which moves by up to 1.1 Å with no guest. In r²SCAN, PBEsol and RPBE, on the faces, the cell without the guest is magnetic, and the guest can change its moments. So its faces are metastable, and the value of a guest that disturbs them is unsure by up to about 0.3 eV.", "r²SCAN": -0.94, "PBEsol": -0.9, "RPBE": -0.96}, {"member": "coincidence interface of tetragonal MoSi2(110) with Si-terminated 3C-SiC(111)", "note": "In r²SCAN, PBEsol and RPBE, on the faces, the cell without the guest is magnetic, and the guest can change its moments. ", "r²SCAN": 0.24, "PBEsol": 0.19, "RPBE": 0.16}, {"member": "coincidence interface of tetragonal MoSi2(110) with Ti(0001)", "note": "Some forms at the interface were set aside, since their host stayed below the clean cell's energy without the guest. So that cell isn't its own lowest form. A form at the interface that relaxed about 0.9 eV lower isn't counted, since in it the host took a lower form of its own, whose gain isn't in that figure. In r²SCAN, PBEsol and RPBE, on the faces, the cell without the guest is magnetic, and the guest can change its moments. The clean MoSi2 parts more easily within itself, so this isn't where the joint would break, and its own atoms may also gain by staying on the other face.", "r²SCAN": 0.46, "PBEsol": 0.44, "RPBE": 0.35}, {"member": "coincidence interface of tetragonal MoSi2(110) with Ti-terminated TiN(111)", "note": "In r²SCAN, PBEsol and RPBE, on the faces, the cell without the guest is magnetic, and the guest can change its moments. The clean MoSi2 parts more easily within itself, so this isn't where the joint would break, and its own atoms may also gain by staying on the other face.", "r²SCAN": 0.23, "PBEsol": 0.21, "RPBE": 0.14}, {"member": "coincidence interface of tetragonal MoSi2(110) with Ta-terminated WC-type TaN(0001)", "note": "In r²SCAN, on the faces, the cell without the guest is magnetic, which may be an artefact. The clean MoSi2 parts more easily within itself, so this isn't where the joint would break, and its own atoms may also gain by staying on the other face.", "r²SCAN": 0.06, "PBEsol": 0.07, "RPBE": 0.0}, {"member": "coincidence interface of tetragonal MoSi2(110) with O-terminated α-quartz SiO2(0001)", "note": "The host's moves on the faces count from a stored cell, which moves by up to 0.2 Å with no guest. In r²SCAN, PBEsol and RPBE, on the faces, the cell without the guest is magnetic, and the guest can change its moments. The clean MoSi2 parts more easily within itself, so this isn't where the joint would break, and its own atoms may also gain by staying on the other face. So its faces are metastable, and the value of a guest that disturbs them is unsure by up to about 2.0 eV. The bare oxygen-rich face is far more reactive than a real one, and the lowest way of pairing its oxygens wasn't searched for. The clean interface already has Mo on a site of the crystal's Si (1.3 Å from the plane). Sites here are named by their atoms in the clean cell. So a guest or vacancy in such an atom's place is really on the other sublattice, and its binding includes that antisite's removal, while the other element in its place restores the crystal's order.", "r²SCAN": -1.22, "PBEsol": -1.12, "RPBE": -1.1}], "agreement": {"margin": 0.05, "all methods": {"on_each_member's_sign": {"agree": 7, "disagree": 0, "too_close_to_tell": 2}, "on_each_pair's_order": {"agree": 24, "disagree": 0, "too_close_to_tell": 4}}, "PBEsol against r²SCAN": {"on_each_member's_sign": {"agree": 8, "disagree": 0}, "on_each_pair's_order": {"agree": 25, "disagree": 0, "too_close_to_tell": 3}, "mean_difference": -0.00625, "mean_absolute_difference_as_percent_of_the_mean_size": 9.3, "mean_absolute_difference_in_changes_between_members_as_percent_of_their_mean_size": 9.5}, "RPBE against r²SCAN": {"on_each_member's_sign": {"agree": 7, "disagree": 0, "too_close_to_tell": 1}, "on_each_pair's_order": {"agree": 24, "disagree": 0, "too_close_to_tell": 4}, "mean_difference": -0.055, "mean_absolute_difference_as_percent_of_the_mean_size": 18.1, "mean_absolute_difference_in_changes_between_members_as_percent_of_their_mean_size": 11.5}}}, {"quantity": "change in the ideal work of separation, in eV for each guest, when the interface is parted into two free faces, with the guest on the face of the other material", "methods_and_checks": ["r²SCAN relaxations, from a learned potential's search, with the other methods as single points on those structures, scaled to their own lattices. They're at 0 K, with one guest in a small periodic cell. A guest is kept to its named sort of site, in the bulk too, though it may prefer another. In our tests on 6 cases at interfaces, twice the area moved the lowest segregation energy by 0.04 eV on average (8% of the mean size, and at most 0.11 eV), and the change in the work of separation by 0.07 eV on average (8% of the mean size, and at most 0.18 eV). Harder searches on other potentials found a form over 0.05 eV lower, in the bulk or at the interface, in none of 20 random cases, and on the faces in 4 of 20. None of those tests had a compound wire or SiO2. This sort missed its lab check, of the sign of a guest's effect on adhesion. With the guest in the lowest form that counted on either face, r²SCAN (in some cases r²SCAN+rVV10) had the right sign in 12 of 13 cases where it lowers a measured adhesion, and in 6 of 11 where it raises one (3 of 11 before we found values on oxides' faces unsound, and stopped counting them). With the guest kept on the wire's face those were 9 of 13 and 9 of 11. Most of the measurements are loose, and a bare face can be far more reactive than a real one."], "members": [{"member": "coincidence interface of tetragonal MoSi2(110) with TiN(001)", "r²SCAN": 1.51, "PBEsol": 2.04, "RPBE": 1.58}, {"member": "coincidence interface of tetragonal MoSi2(110) with Si-terminated 3C-SiC(111)", "note": "In r²SCAN, PBEsol and RPBE, on the faces, the cell without the guest is magnetic, and the guest can change its moments. ", "r²SCAN": -0.74, "PBEsol": -0.61}, {"member": "coincidence interface of tetragonal MoSi2(110) with Ti(0001)", "note": "Some forms at the interface were set aside, since their host stayed below the clean cell's energy without the guest. So that cell isn't its own lowest form. A form at the interface that relaxed about 0.9 eV lower isn't counted, since in it the host took a lower form of its own, whose gain isn't in that figure. In r²SCAN, PBEsol and RPBE, on the faces, the cell without the guest is magnetic, and the guest can change its moments. The clean MoSi2 parts more easily within itself, so this isn't where the joint would break, and its own atoms may also gain by staying on the other face.", "r²SCAN": -0.49, "PBEsol": -0.03, "RPBE": -0.52}, {"member": "coincidence interface of tetragonal MoSi2(110) with Ti-terminated TiN(111)", "note": "In r²SCAN, PBEsol and RPBE, on the faces, the cell without the guest is magnetic, and the guest can change its moments. The clean MoSi2 parts more easily within itself, so this isn't where the joint would break, and its own atoms may also gain by staying on the other face.", "r²SCAN": -0.75, "PBEsol": -0.19, "RPBE": -0.76}, {"member": "coincidence interface of tetragonal MoSi2(110) with Ta-terminated WC-type TaN(0001)", "note": "In r²SCAN, on the faces, the cell without the guest is magnetic, which may be an artefact. The clean MoSi2 parts more easily within itself, so this isn't where the joint would break, and its own atoms may also gain by staying on the other face.", "r²SCAN": -1.56, "PBEsol": -0.95, "RPBE": -1.53}]}]}